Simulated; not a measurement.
{"formula": "MgCrF4", "space_group": "C2/c", "property": "lattice thermal conductivity", "of": {"temperature_K": 300}, "method": {"name": "the phonons' Boltzmann equation with three-phonon, four-phonon and isotope scattering but none by spins, and wave-like tunnelling between branches, on forces from r²SCAN+U", "program": "The DFT code, phono3py 4.13 and FourPhonon 1.3, with our own scripts for the force constants", "known_error": "In our test of r²SCAN near 300 K on 44 crystals that are bonded in three dimensions, it lay typically 13% above single crystals' measured values and 50% above polycrystals', and one in ten was off by a factor of 2. None of those was a metal or a magnet, or held hydrogen."}, "notes": ["The crystal is taken as perfectly ordered, and any mixing of its elements on one kind of site, as in a solid solution, would usually lower the conductivity, and greatly if their masses differ widely.", "The conductivity is a mean over directions, for the perfect lattice as it is at 0 K, whether or not that survives to this temperature.", "The force constants were fitted to the forces in 118 randomly displaced supercells, with Born charges found by perturbation theory with PBEsol+U, on the crystal as relaxed in that, with a U of 2.8 eV on Cr.", "The forces are those of the ferromagnetic state that was calculated, at 0 K. Heat that the spins carry is left out, and so is their scattering of phonons. That scattering would lower the lattice's part, above all where the spins are disordered. In our test at 300 K, MnF₂, MnO and MnTe, and NiO and Fe₂O₃ with a U, came out at 0.7 to 1.4 times their measured conductivities, but Cr₂O₃ at 3.4 times.", "The strongest bonds set the cubic forces' share, which says little of a loosely held atom.", "The carriers' medians are weighted by the heat that each mode carries, and that of the free path needn't be the product of the other two. These medians follow whichever modes still carry the heat, so more scattering can raise them.", "The carriers' speed along a direction is only its part that way, and the figures that name no direction are of the mean.", "Branches are counted from the lowest at each wavevector.", "The phonons' mesh has 810 wavevectors, and a listed mode's share of the heat is that of all its equivalent wavevectors together. The modes nearest Γ also stand for the longer waves that the mesh misses, so their shares, and those of the lowest frequencies, depend on the mesh. The four-phonon rates are sampled at random, so the lifetime and share of a mode that is scattered mostly that way can be far off.", "Tunnelling between branches is in the conductivity, and is left out of the shares of the heat and of the medians.", "An element's sites are numbered in the order in which the structure lists them.", "The heat capacity and the diffusivity too are the vibrations' alone.", "Wavevectors q are in the reciprocal axes of the conventional cell.", "The remaining notes are on the crystal's structure and ground state.", "In our tests on five chlorides and bromides, the gap in r²SCAN with a U was up to 1.5 eV too narrow. We have tested no fluoride, whose gap may be several eV too narrow.", "r²SCAN+U can choose the wrong magnetic order, or give one to a crystal that really has none."], "caution": "The crystal's structure or ground state is in some doubt; see the notes after the results.", "values": {"conductivity_W_per_m_K": 4.4, "conductivity_by_axis_W_per_m_K": {"a": 5.6, "b": 2.2, "c": 5.7}, "principal_conductivities_W_per_m_K": [2.2, 5.1, 5.9], "isotopically_pure_conductivity_W_per_m_K": 4.4, "conductivity_in_100_nm_grains_W_per_m_K": 3.5, "conductivity_by_axis_within_one_100_nm_grain_W_per_m_K": {"a": 4.4, "b": 1.8, "c": 4.6}, "frequency_below_which_heat_is_carried_in_100_nm_grains_cm-1": {"50%": 89, "90%": 320}, "percent_of_heat_by_the_lowest_three_branches_in_100_nm_grains": 56, "lattice_thermal_diffusivity_mm2_per_s": 1.5, "isochoric_heat_capacity_MJ_per_m3_K": 2.9, "heat_carriers": {"median_free_path_nm": 12, "median_speed_km_per_s": 2.6, "median_lifetime_ps": 4.5, "percent_of_heat_capacity_that_carries_half_the_heat": 1.3}, "heat_carriers_along_the_best_direction": {"median_speed_km_per_s": 2.2, "median_lifetime_ps": 3.8, "percent_of_heat_capacity_that_carries_half_the_heat": 1.0}, "heat_carriers_along_the_worst_direction": {"median_speed_km_per_s": 1.6, "median_lifetime_ps": 4.6, "percent_of_heat_capacity_that_carries_half_the_heat": 0.73}, "frequency_below_which_heat_is_carried_cm-1": {"50%": 73, "90%": 274}, "percent_of_heat_by_frequency_cm-1": {"0 to 50": 31, "50 to 100": 33, "100 to 150": 12, "150 to 200": 8, "200 to 250": 5, "250 to 300": 3, "300 to 350": 2, "350 to 400": 2, "over 400": 4}, "percent_of_heat_by_branch": {"1": 16, "2": 26, "3": 23, "4": 4, "5": 2, "6": 2, "7 to 36": 28}, "modes_that_carry_the_most_heat": [{"branch": 3, "at": "q = (1/5, 0, 0)", "equivalent_wavevectors": 2, "frequency_cm-1": 45, "speed_km_per_s": 6.8, "lifetime_ps": 26, "percent_of_heat": 3.6}, {"branch": 2, "at": "q = (0, 0, 1/9)", "equivalent_wavevectors": 2, "frequency_cm-1": 31, "speed_km_per_s": 4.1, "lifetime_ps": 39, "percent_of_heat": 2.5}, {"branch": 3, "at": "q = (1/5, 0, −1/9)", "equivalent_wavevectors": 2, "frequency_cm-1": 54, "speed_km_per_s": 6.3, "lifetime_ps": 14, "percent_of_heat": 2.0}, {"branch": 3, "at": "q = (1/5, 1/9, 0)", "equivalent_wavevectors": 4, "frequency_cm-1": 50, "speed_km_per_s": 5.8, "lifetime_ps": 9.8, "percent_of_heat": 1.8}, {"branch": 3, "at": "q = (0, 0, 1/9)", "equivalent_wavevectors": 2, "frequency_cm-1": 51, "speed_km_per_s": 6.1, "lifetime_ps": 13, "percent_of_heat": 1.7}, {"branch": 2, "at": "q = (1/5, 0, 0)", "equivalent_wavevectors": 2, "frequency_cm-1": 28, "speed_km_per_s": 4.2, "lifetime_ps": 32, "percent_of_heat": 1.7}, {"branch": 3, "at": "q = (1/5, 1/9, −1/9)", "equivalent_wavevectors": 4, "frequency_cm-1": 59, "speed_km_per_s": 5.7, "lifetime_ps": 8.3, "percent_of_heat": 1.6}, {"branch": 2, "at": "q = (1/5, 0, −1/9)", "equivalent_wavevectors": 2, "frequency_cm-1": 29, "speed_km_per_s": 3.7, "lifetime_ps": 31, "percent_of_heat": 1.6}], "heat_capacity_weighted_anharmonic_linewidth_percent_of_frequency": 2.5, "cubic_forces_at_classical_thermal_displacements_percent_of_harmonic": 20, "four_phonon_percent_of_heat_carrying_phonons_scattering": 16, "tunnelling_percent_of_conductivity": 11}, "structure": {"cell": {"a": 11.004, "b": 5.626, "c": 4.952, "beta": 112.22}, "sites": [["Mg", "4e", 0, 0.1778, 0.25], ["Cr", "4c", 0.25, 0.25, 0], ["F", "8f", 0.1031, 0.1044, 0.6683], ["F", "8f", 0.1324, 0.3711, 0.1885]], "relaxed_in": "r²SCAN+U (U = 1 eV on Cr)", "starting_structure": "a calculated one from the Alexandria database"}, "ground_state": {"method": "r²SCAN+U", "program": "dft", "energy_above_hull_meV_per_atom": 40, "magnetic_order": "ferromagnetic", "kind_of_order_is_decided_in_this_method": false}, "notes_on_the_results": {"notes": ["The direction of the lowest principal value lies along b.", "The conductivity would be 18% higher without four-phonon scattering, and unchanged in the relaxation-time approximation.", "Our own correction for the longest sound waves, which phono3py's mesh samples poorly, gives 11% of the conductivity.", "The grains' walls are taken to scatter every phonon. The conductivity in grains includes 0.50 W/(m K) of tunnelling, which was calculated again with the walls' scattering added to the modes' widths. The values by axis within one grain include tunnelling.", "Tunnelling isn't calculated again for the mean values without four-phonon scattering and with one isotope of each element, but is held at 0.50 W/(m K).", "By the fitted force constants, the lowest optical mode at Γ is 109 cm⁻¹, with 52% of its kinetic energy on Cr, 37% on F (27% on F2) and 11% on Mg; and the lowest mode of the waves that double the cell, at the zone-boundary point q = (1, 0, 0), is 46 cm⁻¹, with 51% of its kinetic energy on Cr and 47% on F (28% on F2 and 19% on F1). A mode can be low because its atoms are heavy, so these shares needn't show which atom is held most loosely.", "A separate calculation of its harmonic spectrum, by frozen waves, found no imaginary mode at its own wavevectors.", "The remaining notes are on the crystal's structure and ground state.", "Learned potentials relaxed some other structures of this formula and put them higher, and DFT didn't calculate them, so one may still be lower.", "The lowest calculated mixture of competing phases rests on the fitted energy of Cr, with which that metal's compounds are usually off by 0.1 eV for each of its atoms, and seldom by over 0.3. Alloys and other metal-rich compounds of Cr are left out in r²SCAN+U, and one of them might lower the mixture.", "The magnetic order is undecided, since the lowest states are too close to rank with confidence.", "The gap depends on the order: in r²SCAN+U and on the same k-points, another state, with opposed spins and no net moment, has a gap that is 0.11 eV wider."]}, "run_times": {"this_property": ["Drawing of randomly displaced supercells: 2 s on 4 vCPUs (AMD EPYC).", "r²SCAN+U single point, 100 runs (spin-polarised): from 9 s (60 atoms, 4 k-points) to 35 s (60 atoms, 6 k-points) on 16 vCPUs, summing to 27 min.", "r²SCAN+U single point, 22 runs (spin-polarised): from 22 s (36 atoms, 6 k-points) to 36 s (36 atoms, 2×2×2 k-mesh) on 4 vCPUs, summing to 11 min.", "PBEsol+U single point, 4 runs (12 atoms, spin-polarised): from 7 s (48 k-points, light settings) to 9 s (60 k-points) on 4 vCPUs (Intel Xeon), summing to 32 s.", "PBEsol+U single point (12 atoms, 300 k-points, spin-polarised): 9 s on 16 vCPUs (AMD EPYC).", "PBEsol+U search for the lowest filling of the orbitals, 2 runs (12 atoms, 24 k-points, spin-polarised, light settings): 6 to 10 s each on 4 vCPUs (Intel Xeon).", "PBEsol+U relaxation (12 atoms, 60 k-points, spin-polarised, 6 steps): 16 s on 4 vCPUs (Intel Xeon).", "PBEsol+U single point with band energies, 3 runs (12 atoms, 300 k-points, spin-polarised): from 10 s (bands at 19 k-points) to 13 s (bands at 115 k-points) on 16 vCPUs (AMD EPYC), summing to 34 s.", "PBEsol+U DFPT permittivity and Born charges with their ground state (12 atoms, 60 k-points, further k-points of its own for the field's response, spin-polarised): 13 s on 16 vCPUs (AMD EPYC).", "phono3py and FourPhonon, phonon Boltzmann transport with three-phonon scattering and randomly sampled four-phonon processes, after a fit of force constants to given forces (12 atoms, 810 three-phonon q-points): 8.0 min on 16 vCPUs (AMD EPYC).", "Together these used 10 vCPU-hours."]}}